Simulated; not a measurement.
{"formula": "Tl2CdNiF6", "space_group": "Fm-3m", "property": "band gap", "method": {"name": "HSE06, without phonons or spin–orbit coupling, but for the values that name the coupling", "program": "dft", "known_error": "In our tests on 44 magnetic insulators of 3d metals, HSE06 missed the measured gap, mostly an edge of absorption, by 0.7 eV on average, and was usually too wide."}, "notes": ["Whether the gap is direct is judged in the zone of the magnetic cell, which is twice as large as the crystal's primitive cell and folds its bands.", "Excitations within a partly filled d shell can absorb light far below this gap.", "That is with the moments along c, and is only an estimate, since a magnet's band edges may be other states in the two methods.", "The remaining notes are on the crystal's structure and ground state.", "r²SCAN+U can choose the wrong magnetic order, or give one to a crystal that really has none."], "values": {"band_gap_eV": 4.67, "gap_type": "direct", "least_direct_gap_eV": 4.67, "band_gap_with_spin_orbit_eV": 4.55, "sizes_of_the_largest_moments_within_atomic_spheres_μB": {"Ni": 1.76}}, "structure": {"cell": {"a": 8.478}, "sites": [["Tl", "8c", 0.25, 0.25, 0.25], ["Cd", "4a", 0, 0, 0], ["Ni", "4b", 0.5, 0.5, 0.5], ["F", "24e", 0.2623, 0, 0]], "relaxed_in": "r²SCAN+U (U = 2.4 eV on Ni)", "starting_structure": "a calculated one from the Alexandria database"}, "ground_state": {"method": "r²SCAN+U", "program": "dft", "energy_above_hull_meV_per_atom": 0, "band_gap_eV": 3.88, "band_gap_with_spin_orbit_eV": 3.77, "magnetic_order": "antiferromagnetic"}, "notes_on_the_results": {"notes": ["The gap with spin–orbit coupling is HSE06's, less the 0.12 eV that the coupling takes from the gap in r²SCAN+U on this structure."]}, "run_times": {"this_property": ["HSE06 single point with band energies (20 atoms, 32 k-points, bands at 1 k-point, spin-polarised): 30 s on 16 vCPUs (Intel Xeon)."]}}